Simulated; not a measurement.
{"formula": "Fe6AlSi", "space_group": "P4/mmm", "property": "orbital make-up of the electronic states", "method": {"name": "r²SCAN, with Löwdin's projections of the states", "program": "our DFT code", "known_error": "In our tests on 61 crystals, our DFT code and VASP agreed within 0.05 eV on a centre and 1 point on a share nine times in ten, but another choice of orbitals often changes a share by 10 to 60% of itself, and typically moves a centre by 0.1 eV, or by 0.3 for an early metal's d and 0.7 for a metal's p."}, "notes": ["Our DFT code projects the states on free atoms' orbitals, made orthogonal by Löwdin's method, and our own script averages over energy, so counts and shares are approximate.", "A shell's centre is the mean energy of the middle 80% of its filled states, over all its element's atoms, and its marks are the means around their 10% and 90% points. Its count includes its share of the bonds, so a formally empty shell has one too.", "Energies are from the Fermi level, and states are counted down to −12 eV, or −17 for Al 3p and Si 3p. A shell may have gaps between its marks, so its centre is a mean and needn't be a level. Weight in a distant band can pull a mark far out, and the centre too.", "Densities of states are of both spins, and are converged to about 5%, except beside narrow peaks and in dips. Those at the Fermi level are averaged over about 0.1 eV, so beside a steep edge they take in its tail.", "The rest of the states lies in shells that aren't named, such as most elements' outer s, or in no orbital, as between the atoms. Most metals' empty p shells aren't projected on, so their neighbours' counts and shares take in part of that weight.", "The remaining notes are on the crystal's structure and ground state.", "r²SCAN puts the magnetic metals Cr, Fe and Co too low in energy beside many of their compounds, so one that has been made can seem unstable, most of all where that element is among its competing phases.", "r²SCAN can give a metal moments that are too large, or that the real one lacks, and can choose the wrong order."], "caution": "The crystal's structure or ground state is in some doubt; see the notes after the results.", "structure": {"cell": {"a": 4.186, "c": 5.356}, "sites": [["Fe", "1a", 0, 0, 0], ["Fe", "1d", 0.5, 0.5, 0.5], ["Fe", "4i", 0, 0.5, 0.2398], ["Al", "1b", 0, 0, 0.5], ["Si", "1c", 0.5, 0.5, 0]], "relaxed_in": "r²SCAN", "starting_structure": "a calculated one from the Open Quantum Materials Database"}, "values": {"filled_shells": {"Fe 3d": {"electrons_per_atom": 6.8, "centre_eV": -2.62, "lower_mark_eV": -4.8, "upper_mark_eV": -0.9}, "Al 3p": {"electrons_per_atom": 2.7, "centre_eV": -3.79, "lower_mark_eV": -6.6, "upper_mark_eV": -1.2}, "Si 3p": {"electrons_per_atom": 3.3, "centre_eV": -4.61, "lower_mark_eV": -6.8, "upper_mark_eV": -1.5}}, "states_at_the_fermi_level_per_eV_per_atom": 0.62, "mean_states_per_eV_per_atom_in_ranges_from_the_fermi_level": {"−1.5 to 0 eV": 0.93, "−0.3 to 0 eV": 0.54, "0 to 0.3 eV": 0.64, "0 to 1.5 eV": 0.54}, "shares_at_the_fermi_level_percent": {"Fe 3d": 80, "Si 3p": 5, "Al 3p": 4, "the rest": 11}, "states_at_the_fermi_level_per_eV_per_atom_of_its_element": {"Fe 3d": 0.66, "Al 3p": 0.21, "Si 3p": 0.27}}, "ground_state": {"method": "r²SCAN", "program": "our DFT code", "energy_above_hull_meV_per_atom": 22, "magnetic_order": "ferromagnetic"}, "notes_on_the_results": {"notes": ["Within 1.5 eV of the Fermi level the density of states, per eV and atom and averaged over about 0.1 eV, is highest (1.80) at −1.40 eV. Within 1.5 eV of the Fermi level it is lowest (0.41) at +0.90 eV.", "The remaining notes are on the crystal's structure and ground state.", "Another structure of this formula, one built by analogy with a form of Ni₆AlSi, in space group P4/mmm too but with its atoms arranged differently, lies 13 meV per atom below the crystal."]}, "run_times": {"this_property": ["Our DFT code, r²SCAN single point with density of states (8 atoms, 567 k-points, 3,072-point k-mesh for the density of states, spin-polarised): 26 s on 16 vCPUs (AMD EPYC)."]}}